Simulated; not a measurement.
{"formula": "GaV2O5", "space_group": "P-1", "property": "band gap and magnetic moments under pressure", "method": {"name": "r²SCAN+U (U = 1 eV on V), from cells of slightly less and more volume with the shape and atoms relaxed, at 0 K", "program": "dft", "known_error": "In our tests of r²SCAN on nine mostly stiff crystals without moments, the gap's dE/d ln V was on average 1.0 eV from the measured one and its dE/dP 7 meV per GPa, though a soft crystal's error per GPa can be many times that, and those tests say nothing of a magnet's slopes."}, "notes": ["The remaining notes are on the crystal's structure and ground state.", "In our tests on oxides, the gap in r²SCAN with a U missed measured ones by 0.5 eV on average, and was about as often too wide as too narrow.", "r²SCAN+U can choose the wrong magnetic order, or give one to a crystal that really has none."], "structure": {"cell": {"a": 6.036, "b": 8.994, "c": 9.776, "alpha": 95.12, "beta": 107.92, "gamma": 99.58}, "sites": [["Ga", "2i", 0.0603, 0.6882, 0.2778], ["Ga", "2i", 0.21, 0.6188, 0.613], ["Ga", "2i", 0.4363, 0.3094, 0.7227], ["V", "1a", 0, 0, 0], ["V", "1d", 0.5, 0, 0], ["V", "2i", 0.0665, 0.9663, 0.65], ["V", "2i", 0.1379, 0.6469, 0.9495], ["V", "2i", 0.2958, 0.3794, 0.3858], ["V", "2i", 0.3645, 0.3533, 0.052], ["V", "2i", 0.4305, 0.0258, 0.3465], ["O", "2i", 0.0012, 0.2378, 0.3883], ["O", "2i", 0.0596, 0.4005, 0.9184], ["O", "2i", 0.0818, 0.5415, 0.3992], ["O", "2i", 0.1081, 0.0226, 0.2137], ["O", "2i", 0.1466, 0.198, 0.6972], ["O", "2i", 0.1817, 0.3778, 0.1805], ["O", "2i", 0.2069, 0.8454, 0.9918], ["O", "2i", 0.238, 0.001, 0.4999], ["O", "2i", 0.294, 0.1545, 0.012], ["O", "2i", 0.3153, 0.6255, 0.8201], ["O", "2i", 0.3519, 0.7991, 0.3048], ["O", "2i", 0.3833, 0.9784, 0.7869], ["O", "2i", 0.4081, 0.4565, 0.6017], ["O", "2i", 0.4419, 0.6001, 0.0818], ["O", "2i", 0.4895, 0.7538, 0.6079]], "relaxed_in": "r²SCAN+U (U = 1 eV on V)", "starting_structure": "a calculated one from the Materials Project"}, "values": {"gap_slope_with_pressure_meV_per_GPa": -9.8, "gap_slope_with_log_volume_eV": 2.04, "least_direct_gap_slope_with_log_volume_eV": 1.99, "log_moment_slope_with_log_volume": 0.26, "hydrostatic_bulk_modulus_GPa": 209}, "ground_state": {"method": "r²SCAN+U", "program": "dft", "energy_above_hull_meV_per_atom": 1, "band_gap_eV": 0.12, "magnetic_order": "antiferromagnetic"}, "notes_on_the_results": {"notes": ["With 1% less and more volume (steps of 0.01 in ln V), and the shape and atoms relaxed, in the same magnetic order, the pressure changes by +2.13 and −2.04 GPa, which is a bulk modulus of 209 GPa. Each 1% of volume changes a by 0.28%, b by 0.34% and c by 0.37%, and the angles too.", "The r²SCAN+U gap changes by −20 meV when squeezed and by +20 meV when stretched, so dE/d ln V is 2.04 eV and dE/dP is −9.8 meV per GPa.", "The least direct gap changes by −20 meV when squeezed and by +20 meV when stretched, so its dE/d ln V is 1.99 eV and its dE/dP is −9.5 meV per GPa.", "The integral of the spin density's size, which is 0.43 μB per atom, changes by −0.25% when squeezed and by +0.26% when stretched, so d ln m/d ln V is 0.26."]}, "run_times": {"this_property": ["r²SCAN+U relaxation in a fixed cell, 9 runs (96 atoms, 48 k-points, spin-polarised): from 4.2 min (1 step) to 22 min (8 steps) on 16 vCPUs (AMD EPYC), summing to 2.2 h.", "r²SCAN+U single point with band energies, 3 runs (96 atoms, 48 k-points, spin-polarised): from 5.9 min (bands at 101 k-points) to 7.5 min (bands at 154 k-points) on 16 vCPUs (AMD EPYC), summing to 20 min.", "Together these used 40 vCPU-hours."]}}